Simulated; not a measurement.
{"formula": "C8H4Cl2N2S2", "space_group": "P-1", "property": "electric field gradients and quadrupole couplings", "method": {"name": "r²SCAN+rVV10", "program": "dft", "known_error": "In our tests on 74 crystals, 83 quadrupole couplings of various elements lay typically 10% from the measured ones, and within 25% four times in five, though small ones can be far off."}, "notes": ["The gradients are for atoms at rest. Vzz is the tensor's principal value of largest size. A coupling is the size of eQVzz/h, for the isotope's tabulated quadrupole moment Q (Stone, IAEA, INDC(NDS)-0833, 2021). A site's number counts its element's sites in the structure's order.", "Our tests had no ²H, and no ¹⁴N in a molecule. Where water or a CH₃, NH₃ or NH₄ group turns, a measured coupling is an average, and can be far smaller."], "caution": "Some of these results are doubtful; see the notes after them.", "structure": {"cell": {"a": 5.607, "b": 11.504, "c": 15.963, "alpha": 71.63, "beta": 90.24, "gamma": 89.99}, "sites": [["C", "2i", 0.0189, 0.2294, 0.2363], ["C", "2i", 0.0323, 0.3503, 0.9238], ["C", "2i", 0.0966, 0.1644, 0.0243], ["C", "2i", 0.097, 0.7921, 0.9415], ["C", "2i", 0.1432, 0.6738, 0.004], ["C", "2i", 0.1787, 0.251, 0.9421], ["C", "2i", 0.1969, 0.1448, 0.5638], ["C", "2i", 0.2222, 0.7895, 0.7891], ["C", "2i", 0.2425, 0.1668, 0.4647], ["C", "2i", 0.233, 0.8548, 0.8599], ["C", "2i", 0.339, 0.3411, 0.5988], ["C", "2i", 0.3326, 0.7307, 0.3155], ["C", "2i", 0.358, 0.2149, 0.6043], ["C", "2i", 0.444, 0.8263, 0.3438], ["C", "2i", 0.4668, 0.6274, 0.3494], ["C", "2i", 0.4928, 0.1608, 0.445], ["H", "2i", 0.0111, 0.1699, 0.5693], ["H", "2i", 0.1447, 0.1003, 0.4419], ["H", "2i", 0.1774, 0.2571, 0.4252], ["H", "2i", 0.1676, 0.9486, 0.832], ["H", "2i", 0.2155, 0.0471, 0.599], ["H", "2i", 0.3076, 0.6995, 0.8135], ["H", "2i", 0.3201, 0.841, 0.7302], ["H", "2i", 0.4218, 0.8607, 0.8752], ["N", "2i", 0.2123, 0.2473, 0.2546], ["N", "2i", 0.1857, 0.4248, 0.5582], ["N", "2i", 0.3038, 0.5905, 0.0072], ["N", "2i", 0.3058, 0.8412, 0.5697], ["S", "2i", -0.0044, 0.4857, 0.8423], ["S", "2i", 0.2186, 0.5584, 0.57], ["S", "2i", 0.2973, 0.4679, 0.092], ["S", "2i", 0.4785, 0.4809, 0.3455], ["Cl", "2i", 0.0871, 0.753, 0.2493], ["Cl", "2i", 0.2258, 0.0245, 0.0681], ["Cl", "2i", 0.3396, 0.9729, 0.3115], ["Cl", "2i", 0.4114, 0.2287, 0.8804]], "relaxed_in": "r²SCAN+rVV10", "starting_structure": "a measured one from the Crystallography Open Database"}, "values": {"sites": {"C1": {"Vzz_1e21_V_per_m2": -4.22, "asymmetry": 0.07}, "C2": {"Vzz_1e21_V_per_m2": -1.68, "asymmetry": 0.73}, "C3": {"Vzz_1e21_V_per_m2": -2.73, "asymmetry": 0.73}, "C4": {"Vzz_1e21_V_per_m2": -0.44, "asymmetry": 0.49}, "C5": {"Vzz_1e21_V_per_m2": -1.9, "asymmetry": 0.63}, "C6": {"Vzz_1e21_V_per_m2": 3.13, "asymmetry": 0.1}, "C7": {"Vzz_1e21_V_per_m2": 1.38, "asymmetry": 1.0}, "C8": {"Vzz_1e21_V_per_m2": 2.12, "asymmetry": 0.43}, "C9": {"Vzz_1e21_V_per_m2": 2.05, "asymmetry": 0.38}, "C10": {"Vzz_1e21_V_per_m2": 1.4, "asymmetry": 0.95}, "C11": {"Vzz_1e21_V_per_m2": -1.93, "asymmetry": 0.69}, "C12": {"Vzz_1e21_V_per_m2": 2.99, "asymmetry": 0.13}, "C13": {"Vzz_1e21_V_per_m2": -0.5, "asymmetry": 0.29}, "C14": {"Vzz_1e21_V_per_m2": -2.77, "asymmetry": 0.8}, "C15": {"Vzz_1e21_V_per_m2": -1.63, "asymmetry": 0.96}, "C16": {"Vzz_1e21_V_per_m2": -4.21, "asymmetry": 0.06}, "H1": {"Vzz_1e21_V_per_m2": 2.74, "asymmetry": 0.02, "isotope": "2H", "quadrupole_coupling_size_MHz": 0.189, "highest_NQR_line_MHz": 0.143}, "H2": {"Vzz_1e21_V_per_m2": 2.74, "asymmetry": 0.04, "isotope": "2H", "quadrupole_coupling_size_MHz": 0.189, "highest_NQR_line_MHz": 0.144}, "H3": {"Vzz_1e21_V_per_m2": 2.71, "asymmetry": 0.04, "isotope": "2H", "quadrupole_coupling_size_MHz": 0.187, "highest_NQR_line_MHz": 0.143}, "H4": {"Vzz_1e21_V_per_m2": 2.7, "asymmetry": 0.04, "isotope": "2H", "quadrupole_coupling_size_MHz": 0.187, "highest_NQR_line_MHz": 0.142}, "H5": {"Vzz_1e21_V_per_m2": 2.71, "asymmetry": 0.03, "isotope": "2H", "quadrupole_coupling_size_MHz": 0.187, "highest_NQR_line_MHz": 0.142}, "H6": {"Vzz_1e21_V_per_m2": 2.68, "asymmetry": 0.05, "isotope": "2H", "quadrupole_coupling_size_MHz": 0.185, "highest_NQR_line_MHz": 0.141}, "H7": {"Vzz_1e21_V_per_m2": 2.69, "asymmetry": 0.04, "isotope": "2H", "quadrupole_coupling_size_MHz": 0.186, "highest_NQR_line_MHz": 0.141}, "H8": {"Vzz_1e21_V_per_m2": 2.72, "asymmetry": 0.03, "isotope": "2H", "quadrupole_coupling_size_MHz": 0.188, "highest_NQR_line_MHz": 0.142}, "N1": {"Vzz_1e21_V_per_m2": -7.85, "asymmetry": 0.04, "isotope": "14N", "quadrupole_coupling_size_MHz": 3.88, "highest_NQR_line_MHz": 2.95}, "N2": {"Vzz_1e21_V_per_m2": -7.63, "asymmetry": 0.24, "isotope": "14N", "quadrupole_coupling_size_MHz": 3.77, "highest_NQR_line_MHz": 3.06}, "N3": {"Vzz_1e21_V_per_m2": -7.51, "asymmetry": 0.25, "isotope": "14N", "quadrupole_coupling_size_MHz": 3.71, "highest_NQR_line_MHz": 3.02}, "N4": {"Vzz_1e21_V_per_m2": -7.85, "asymmetry": 0.02, "isotope": "14N", "quadrupole_coupling_size_MHz": 3.88, "highest_NQR_line_MHz": 2.92}, "S1": {"Vzz_1e21_V_per_m2": -18.5, "asymmetry": 0.92, "isotope": "33S", "quadrupole_coupling_size_MHz": 31.0, "highest_NQR_line_MHz": 17.5}, "S2": {"Vzz_1e21_V_per_m2": 25.8, "asymmetry": 0.87, "isotope": "33S", "quadrupole_coupling_size_MHz": 43.4, "highest_NQR_line_MHz": 24.2}, "S3": {"Vzz_1e21_V_per_m2": 25.8, "asymmetry": 0.86, "isotope": "33S", "quadrupole_coupling_size_MHz": 43.2, "highest_NQR_line_MHz": 24.2}, "S4": {"Vzz_1e21_V_per_m2": -19.1, "asymmetry": 0.89, "isotope": "33S", "quadrupole_coupling_size_MHz": 32.0, "highest_NQR_line_MHz": 18.0}, "Cl1": {"Vzz_1e21_V_per_m2": 36.3, "asymmetry": 0.1, "Vzz_axis": "towards a neighbouring C", "isotope": "35Cl", "quadrupole_coupling_size_MHz": 71.7, "highest_NQR_line_MHz": 35.9}, "Cl2": {"Vzz_1e21_V_per_m2": 34.9, "asymmetry": 0.19, "Vzz_axis": "towards a neighbouring C", "isotope": "35Cl", "quadrupole_coupling_size_MHz": 68.9, "highest_NQR_line_MHz": 34.7}, "Cl3": {"Vzz_1e21_V_per_m2": 34.5, "asymmetry": 0.17, "Vzz_axis": "towards a neighbouring C", "isotope": "35Cl", "quadrupole_coupling_size_MHz": 68.2, "highest_NQR_line_MHz": 34.3}, "Cl4": {"Vzz_1e21_V_per_m2": 36.1, "asymmetry": 0.1, "Vzz_axis": "towards a neighbouring C", "isotope": "35Cl", "quadrupole_coupling_size_MHz": 71.3, "highest_NQR_line_MHz": 35.7}}}, "ground_state": {"method": "r²SCAN+rVV10", "program": "dft", "energy_above_hull_meV_per_atom": 368, "magnetic_order": "none"}, "notes_on_the_results": {"notes": ["By Löwdin's projections, Cl1's p orbital along the axis of Vzz holds 1.25 electrons, and the two across it 1.93 each on average; Cl2's p orbital along the axis of Vzz holds 1.26 electrons, and the two across it 1.91 each on average; Cl4's p orbital along the axis of Vzz holds 1.26 electrons, and the two across it 1.93 each on average. These counts move charge from anions to cations, so they compare only between sites with like neighbours, and to about 0.03 electron. In our tests such counts followed large changes of a gradient, but not always those of about 10%.", "Where the asymmetry is near 1, Vzz's sign and axis say little.", "The remaining notes are on the crystal's structure and ground state.", "Its volume ends 6% smaller than in the measured structure from which it began. The calculation leaves out thermal and zero-point expansion.", "In our tests on crystals of molecules, so narrow a gap in r²SCAN+rVV10 was typically 25 to 40% narrower than HSE06's, which may itself be too narrow."]}, "run_times": {"this_property": ["r²SCAN+rVV10 single point with electric field gradients (72 atoms, 48 k-points): 59 s on 16 vCPUs (Intel Xeon).", "r²SCAN+rVV10 single point (72 atoms, 48 k-points): 1.7 min on 16 vCPUs (Intel Xeon).", "Together these used 43 vCPU-minutes."]}}